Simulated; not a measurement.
{"formula": "Ga3AlP4", "space_group": "P-43m", "property": "a dopant's or impurity's charge states, levels and formation energy", "of": {"defect": "Ba on Ga's site"}, "series": ["Guests on Ga's site in Ga3AlP4 (P-43m)", "Ba on Ga's site in different crystals"], "results": {"r²SCAN": {"method": {"name": "r²SCAN supercell at one k-point, searched from several starting structures in PBEsol, corrected for its size, and set against HSE06's band edges, with the energies of the states that are stable or nearly so from a larger supercell of 96 atoms", "program": "VASP 6.6.1 for the supercells and the alignment of the band edges, and our DFT code for the host's permittivities, gap in HSE06 and competing phases, with our own scripts for the search, the relaxations and the size correction", "known_error": "As it's run here, 23 levels of single acceptors were 0.20 eV from measured ones on average, or 48% of their mean depth, and mostly too deep. It gave no value for 1 more, which may be the harder ones. The tests of the method as it's run here weren't blind: the calculation, and our rules for which values count, were refined after results on those cases had been seen, though nothing was fitted to them. With earlier builds and no larger supercell, a blind test missed our pass mark on 15 acceptors, whose depths were 0.20 eV from measured ones on average (75% of the mean depth), and mostly too large. Formation energies were checked only for 8 interstitial 3d metals in Si, and were 0.43 eV (16%) from measured ones on average, and mostly too low.", "formation_energies": "They are VASP's, all shifted by under 0.01 eV, which is our DFT code's difference from it on single points at a charge of −1, each with its own elements. That is because VASP's PAW files here are lighter."}, "values": {"host_band_gap_in_HSE06_eV": 2.29, "stable_charges": [1, 0, -1], "transition_levels": [{"charges": "+1/0", "above_valence_band_eV": 0.35, "below_conduction_band_eV": 1.94}, {"charges": "0/-1", "above_valence_band_eV": 1.09, "below_conduction_band_eV": 1.2}], "formation_energy_with_fermi_level_at_valence_band_top_eV": {"+2": 3.88, "+1": 3.69, "0": 4.03, "-1": 5.12}, "formation_energy_with_fermi_level_in_mid_gap_eV": 3.98, "growth_for_these_energies": {"favours_the_defect": "most", "chemical_potentials_from_elements_at_0_K_eV": {"Ba": -2.41, "Ga": -0.74}, "in_equilibrium_with": ["solid GaP from the Materials Project", "solid AlP from the Materials Project", "solid BaP₃ from the Materials Project", "solid Ba₃Al₃P₅ from the Materials Project"]}, "unpaired_electrons": {"+1": 0, "0": 1, "-1": 0}}, "bader_charges": {"method": "Bader's partition of r²SCAN's density in our DFT code, on VASP's structures and spins, in units of e. They are usually much smaller than formal charges.", "by_the_cell's_charge": {"+1": {"guest": 1.3, "atom_that_it_replaces": 0.92, "nearest_neighbours": [{"element": "P", "count": 4, "mean_charge": -1.25, "in_the_perfect_crystal": -1.24}]}, "0": {"guest": 1.3, "atom_that_it_replaces": 0.92, "nearest_neighbours": [{"element": "P", "count": 4, "mean_charge": -1.34, "in_the_perfect_crystal": -1.24}]}, "−1": {"guest": 1.29, "atom_that_it_replaces": 0.92, "nearest_neighbours": [{"element": "P", "count": 4, "mean_charge": -1.44, "in_the_perfect_crystal": -1.24}]}}}, "second_code": {"method": "Our DFT code repeated the stable states in r²SCAN as single points on VASP's structures and spins, with its own PAW files and its own energies of the elements. It then searched each for a lower electronic state, with the spin free and the atoms held. The structures, the band edges, any change in a larger supercell and any hydrogen-like estimate are taken from the first calculation, so those aren't checked.", "levels_above_valence_band": {"(+1/0)": {"VASP_eV": 0.35, "dft_eV": 0.36, "difference_as_percent_of_the_gap": 0.7}, "(0/−1)": {"VASP_eV": 1.09, "dft_eV": 1.08, "difference_as_percent_of_the_gap": -0.6}}, "formation_energy_from_the_elements_in_mid_gap": {"VASP_eV": 2.32, "dft_eV": 2.31, "difference_as_percent": -0.1}, "search_by_charge": {"+1": "It found no state more than 0.05 eV lower.", "0": "It found no state more than 0.05 eV lower.", "−1": "It found no state more than 0.05 eV lower."}}, "g0w0": {"method": "Our DFT code ran G₀W₀ from r²SCAN, without spin–orbit coupling, on the host's own cell, with a k-mesh of 3×3×3, and on the defect's closed shells, with the supercell's 48 sites and one k-point. A closed shell's quasiparticle gives the level with the atoms held, and our own code corrects that for the cell's size, taking its charge as a point. VASP's energy of the relaxation that follows is added where an electron leaves, and subtracted where one arrives. A level that takes several electrons at once is the mean of its steps. These levels weren't converged in the cell's size or checked against measurements, and a d or f level can depend strongly on the functional from which G₀W₀ starts.", "host's_gap_eV": 2.5, "levels": {"(+1/0)": {"r²SCAN's_level_as_percent_of_HSE06's_gap": 15, "G₀W₀'s_level_above_its_valence_band_eV": 0.43, "as_percent_of_its_gap": 17, "steps": [{"from_charge": 1, "to_charge": 0, "G₀W₀'s_level_with_the_atoms_held_eV": 0.47, "r²SCAN's_relaxation_energy_eV": 0.14, "change_in_a_larger_supercell_eV": 0.09}]}, "(0/−1)": {"r²SCAN's_level_as_percent_of_HSE06's_gap": 48, "G₀W₀'s_level_above_its_valence_band_eV": 1.12, "as_percent_of_its_gap": 45, "steps": [{"from_charge": -1, "to_charge": 0, "G₀W₀'s_level_with_the_atoms_held_eV": 0.68, "r²SCAN's_relaxation_energy_eV": 0.23, "change_in_a_larger_supercell_eV": 0.21}]}}}}, "HSE06": {"method": {"name": "HSE06 supercell at one k-point, with the atoms relaxed from where r²SCAN left them after a search in PBEsol, and corrected for its size, with r²SCAN's changes of energy in a larger supercell of 96 atoms", "program": "Our DFT code, after the semilocal runs in VASP 6.6.1, with our own scripts for the search, the relaxations and the size correction", "known_error": "As it's run here, 22 levels of single acceptors were 0.12 eV from measured ones on average, or 29% of their mean depth. It gave no value for 2 more, which may be the harder ones. The tests of the method as it's run here weren't blind: the calculation, and our rules for which values count, were refined after results on those cases had been seen, though nothing was fitted to them."}, "values": {"host_band_gap_eV": 2.29, "stable_charges": [1, 0, -1], "transition_levels": [{"charges": "+1/0", "above_valence_band_eV": 0.33, "below_conduction_band_eV": 1.96}, {"charges": "0/-1", "above_valence_band_eV": 0.96, "below_conduction_band_eV": 1.32}]}}, "DD-RSH-CAM": {"method": {"name": "DD-RSH-CAM supercell at one k-point, with the atoms relaxed from where r²SCAN left them after a search in PBEsol, and corrected for its size, with r²SCAN's changes of energy in a larger supercell of 96 atoms", "program": "Our DFT code, after the semilocal runs in VASP 6.6.1, with our own scripts for the search, the relaxations and the size correction", "known_error": "As it's run here, 20 levels of single acceptors were 0.53 eV from measured ones on average, or 122% of their mean depth, and mostly too deep. We count that as a miss. It gave no value for 4 more, which may be the harder ones. The tests of the method as it's run here weren't blind: the calculation, and our rules for which values count, were refined after results on those cases had been seen, though nothing was fitted to them."}, "values": {"host_band_gap_eV": 2.37, "stable_charges": [1, 0, -1], "transition_levels": [{"charges": "+1/0", "above_valence_band_eV": 0.43, "below_conduction_band_eV": 1.94}, {"charges": "0/-1", "above_valence_band_eV": 1.09, "below_conduction_band_eV": 1.29}]}}}, "agreement": "The functionals r²SCAN, HSE06 and DD-RSH-CAM agree that this defect can turn positive (a donor level) or negative (an acceptor level), and that it is stable at a charge of +1, 0 and −1. A level counts here however deep it is, and needn't dope the crystal. Of the levels that can be compared, (0/−1) differs most: r²SCAN, HSE06 and DD-RSH-CAM put it 48%, 42% and 46% of the way up their gaps, and differ by 6% of the gap. These results aren't independent: the hybrids start from r²SCAN's structures and spins, or from each other's, and try no other charge, and r²SCAN takes HSE06's band edges.", "formation_energy_from_the_elements_in_mid_gap": {"about": "The guest comes from its element at 0 K, and any atom that it replaces returns to its own, so no compound limits their chemical potentials. The Fermi level is in the middle of HSE06's gap, and each method has its own lowest charge there. The elements have r²SCAN's structures and magnetic orders in each method, but for weak moments and moves worth under 0.05 eV, and any change that r²SCAN found in a larger supercell is added in each. Unless it's noted otherwise, the r²SCAN and rev-vdW-DF2 values are VASP's, shifted by our DFT code's difference from it on single points in r²SCAN. The HSE06 value comes from the same code and supercells as its levels, with no dispersion forces. The rev-vdW-DF2 value comes from single points in VASP on r²SCAN's structures and spins, at each charge within 0.5 eV of the lowest in r²SCAN. HSE06's and rev-vdW-DF2's formation energies haven't been checked against measurements.", "r²SCAN": {"program": "VASP, shifted towards our DFT code", "charge": -1, "energy_eV": 2.31}, "HSE06": {"program": "our DFT code", "charge": -1, "energy_eV": 2.46, "by_charge_with_fermi_level_at_valence_band_top_eV": {"+1": 2.31, "0": 2.64, "−1": 3.6}}, "rev-vdW-DF2": {"program": "VASP, shifted towards our DFT code", "charge": -1, "energy_eV": 2.16}, "agreement": {"on_the_sign": "they agree", "spread_eV": 0.3, "spread_as_percent_of_the_mean_size": 13}}, "explaining_quantities": {"about": "These are for the first supercell, and the charges that came out stable, except those whose energy is only an estimate. Each functional relaxes from the last one's structure, and stops once it's predicted to gain under 8 meV more (16 in r²SCAN, after its first step), so distances may be a few hundredths of an Å off its own minimum, or still the last one's. One k-point can split bonds that should be equal, by as much as 6% for a soft centre in a narrow gap, and so a splitting of that size doesn't show a real distortion. A guest's move off its site may be false too. Orbitals are Kohn–Sham ones at the supercell's one k-point, which misses the band edges, and count from that functional's own valence-band top with no correction for the cell's charge, so they aren't transition levels. The nearest atoms needn't all be bonded.", "host_band_edges_on_r²SCAN's_structure_with_the_mean_potentials_aligned": {"r²SCAN": {"valence_band_top_eV": 0.0, "conduction_band_bottom_eV": 1.89}, "HSE06": {"valence_band_top_eV": -0.26, "conduction_band_bottom_eV": 2.03}}, "host_static_permittivity_in_r²SCAN_principal_values": [10.9, 10.9, 10.9], "r²SCAN": {"moments_and_shares": "within VASP's atomic spheres", "nearest_atoms_of_the_replaced_atom_Å": {"P": [2.36, 2.36, 2.36, 2.36]}, "by_charge": {"+1": {"nearest_atoms_Å": {"P": [2.78, 2.79, 3.05, 3.05], "Ga": [3.46, 3.47]}, "guest_off_its_site_Å": 0.9, "largest_move_of_a_host_atom_Å": 0.85, "the_cell's_moment_μB": 0, "highest_filled_orbital": {"eV": -0.26, "percent_on_the_guest": 5}, "lowest_empty_orbital": {"eV": 0.21, "percent_on_the_guest": 8}}, "0": {"nearest_atoms_Å": {"P": [2.85, 2.85, 3.01, 3.02], "Ga": [3.52, 3.52, 3.52, 3.55]}, "guest_off_its_site_Å": 0.79, "largest_move_of_a_host_atom_Å": 0.89, "the_cell's_moment_μB": 1, "moment_on_the_guest_μB": 0.04, "highest_filled_orbital": {"eV": 0.08, "percent_on_the_guest": 7}, "lowest_empty_orbital": {"eV": 0.69, "percent_on_the_guest": 9}}, "-1": {"nearest_atoms_Å": {"P": [2.89, 2.92, 2.94, 2.94], "Al": [3.57], "Ga": [3.57]}, "guest_off_its_site_Å": 0.53, "largest_move_of_a_host_atom_Å": 1.02, "the_cell's_moment_μB": 0, "highest_filled_orbital": {"eV": 0.35, "percent_on_the_guest": 8}, "lowest_empty_orbital": {"eV": 2.17, "percent_on_the_guest": 2}}}}, "HSE06": {"moments_and_shares": "Hirshfeld's and Voronoi's, in our DFT code", "nearest_atoms_of_the_replaced_atom_Å": {"P": [2.36, 2.36, 2.36, 2.36]}, "by_charge": {"+1": {"nearest_atoms_Å": {"P": [2.83, 2.83, 2.97, 2.98], "Ga": [3.5, 3.52, 3.52, 3.52]}, "guest_off_its_site_Å": 0.84, "largest_move_of_a_host_atom_Å": 0.87, "the_cell's_moment_μB": 0, "highest_filled_orbital": {"eV": -0.41, "percent_on_the_guest": 6}, "lowest_empty_orbital": {"eV": 0.78, "percent_on_the_guest": 7}}, "0": {"nearest_atoms_Å": {"P": [2.83, 2.84, 2.97, 2.98], "Ga": [3.52, 3.52, 3.53]}, "guest_off_its_site_Å": 0.77, "largest_move_of_a_host_atom_Å": 0.87, "the_cell's_moment_μB": 1, "moment_on_the_guest_μB": 0.08, "highest_filled_orbital": {"eV": 0.03, "percent_on_the_guest": 6}, "lowest_empty_orbital": {"eV": 1.0, "percent_on_the_guest": 7}}, "-1": {"nearest_atoms_Å": {"P": [2.87, 2.89, 2.91, 2.92], "Ga": [3.58], "Al": [3.58]}, "guest_off_its_site_Å": 0.52, "largest_move_of_a_host_atom_Å": 1.0, "the_cell's_moment_μB": 0, "highest_filled_orbital": {"eV": 0.3, "percent_on_the_guest": 7}, "lowest_empty_orbital": {"eV": 2.58, "percent_on_the_guest": 2}}}}, "DD-RSH-CAM": {"moments_and_shares": "Hirshfeld's and Voronoi's, in our DFT code", "nearest_atoms_of_the_replaced_atom_Å": {"P": [2.37, 2.37, 2.37, 2.37]}, "by_charge": {"+1": {"nearest_atoms_Å": {"P": [2.82, 2.82, 2.96, 2.98], "Ga": [3.49, 3.5, 3.5, 3.51]}, "guest_off_its_site_Å": 0.86, "largest_move_of_a_host_atom_Å": 0.86, "the_cell's_moment_μB": 0, "highest_filled_orbital": {"eV": -0.4, "percent_on_the_guest": 6}, "lowest_empty_orbital": {"eV": 0.94, "percent_on_the_guest": 7}}, "0": {"nearest_atoms_Å": {"P": [2.83, 2.83, 2.97, 2.98], "Ga": [3.51, 3.51, 3.52]}, "guest_off_its_site_Å": 0.78, "largest_move_of_a_host_atom_Å": 0.87, "the_cell's_moment_μB": 1, "moment_on_the_guest_μB": 0.08, "highest_filled_orbital": {"eV": 0.08, "percent_on_the_guest": 6}, "lowest_empty_orbital": {"eV": 1.21, "percent_on_the_guest": 7}}, "-1": {"nearest_atoms_Å": {"P": [2.86, 2.89, 2.89, 2.9], "Ga": [3.57], "Al": [3.57]}, "guest_off_its_site_Å": 0.53, "largest_move_of_a_host_atom_Å": 1.0, "the_cell's_moment_μB": 0, "highest_filled_orbital": {"eV": 0.34, "percent_on_the_guest": 7}, "lowest_empty_orbital": {"eV": 2.7, "percent_on_the_guest": 2}}}}}, "structure": {"host": {"relaxed_in": "r²SCAN", "relaxed_by": "our DFT code", "cell": {"a": 5.459}, "sites": [["Ga", "3c", 0, 0.5, 0.5], ["Al", "1a", 0, 0, 0], ["P", "4e", 0.25, 0.25, 0.25]], "starting_structure": "an ordered model of a disordered alloy, made by putting other elements into a structure from the Materials Project or the Crystallography Open Database and relaxing it with the learned potential PET-OMat"}, "defect_in_r²SCAN": {"supercell_vectors_Å": [[-5.459, -5.459, 5.459], [-5.459, 5.459, 5.459], [-5.459, 0.0, -10.919]], "the_16_nearest_atoms_from_the_guest_by_charge_Å": {"+1": [["P", 0.89, 1.87, 1.85], ["P", 0.81, -1.87, -1.9], ["P", -2.3, 1.39, -1.45], ["P", -2.32, -1.46, 1.34], ["Ga", 1.94, -0.01, 2.86], ["Ga", 1.91, -2.9, -0.05], ["Ga", 1.92, -0.02, -2.91], ["Ga", 1.95, 2.89, -0.04], ["P", 3.14, -1.36, 1.31], ["P", 3.16, 1.32, -1.36], ["Al", -0.98, -2.76, 2.7], ["Al", -0.96, 2.73, -2.77], ["Al", -0.99, 2.84, 2.81], ["Al", -1.02, -2.88, -2.91], ["P", 0.46, -1.4, 4.05], ["P", 0.47, 4.08, -1.42]], "0": [["P", 1.04, 1.86, 1.88], ["P", 0.98, -1.91, -1.87], ["P", -2.23, 1.4, -1.47], ["P", -2.22, -1.51, 1.38], ["Ga", 2.05, 2.85, -0.01], ["Ga", 2.05, -0.03, 2.86], ["Ga", 2.05, -0.06, -2.86], ["Ga", 2.04, -2.9, -0.03], ["P", 3.28, 1.3, -1.33], ["P", 3.27, -1.38, 1.34], ["Al", -0.84, 2.71, -2.77], ["Al", -0.85, -2.79, 2.73], ["Al", -0.84, 2.81, 2.81], ["Al", -0.86, -2.89, -2.87], ["P", 0.57, 1.31, -4.07], ["P", 0.59, 4.05, -1.4]], "-1": [["P", 1.84, 1.17, 1.89], ["P", -1.79, 1.48, -1.77], ["P", 1.69, -2.03, -1.29], ["P", -1.3, -2.02, 1.7], ["Al", 0.14, 2.39, -2.65], ["Ga", -2.66, 2.37, 0.19], ["Ga", -2.64, -0.48, -2.63], ["Ga", 2.98, 2.32, 0.24], ["Al", 0.21, 2.33, 3.01], ["Ga", 2.95, -0.53, -2.52], ["Ga", -2.59, -0.54, 2.92], ["P", 1.51, 3.61, -1.13], ["P", -1.15, 3.62, 1.53], ["Al", 0.22, -3.25, -2.56], ["Ga", -2.59, -3.26, 0.24], ["P", 1.51, 0.86, -3.83]]}}}, "notes": {"on all the methods": ["Charges from +3 to −1 were calculated, in a supercell of 48 atoms whose images lie 9.5 Å apart. There, at one mean-value k-point, away from Γ, VASP relaxed 72 defect structures with PBEsol, and then, with r²SCAN, the best at each charge that the defect held. A relaxation stops, often at its first step in the second functional, once it is predicted to gain under 4 meV more in the first or 8 meV in the second (16 after its first step), and that gain is counted. One that runs out of steps may have up to 50 meV left. The size correction (after Kumagai and Oba) uses a static permittivity of 10.9. Of the structures in PBEsol, 48 began from random distortions, at charges of +2, +1, 0 and −1. Where PBEsol left other forms near the best there, the lowest few were relaxed in r²SCAN too. Last, four in PBEsol began from the best structure of a nearby charge. That stage found no clearly lower state that is counted. Since the first supercell's size can decide between close structures, four more of them, at charges of 0 and −1, were relaxed in r²SCAN in a larger one too. No clearly lower state came of that.", "This Ba has no valence electron left to give once the defect's charge is −1, so at +1 the further holes are on the host's atoms.", "Only the nearest neighbours are listed, so longer bonds may be left out.", "Every value leaves out spin–orbit coupling, which in r²SCAN narrows the host's gap by 0.02 eV (1%).", "The host was relaxed with its symmetry kept. On a coarser k-mesh that both codes took, VASP's gap with the supercell's PAW files differs from our DFT code's in HSE06 by +0.000 eV (+0.0%), and in DD-RSH-CAM by +0.007 eV (+0.3%).", "DD-RSH-CAM's share of exact exchange comes from the electronic permittivity in r²SCAN, and wasn't made self-consistent. Fitted to the screening in the random-phase approximation on r²SCAN's bands, its inverse range is 1.25 Å⁻¹.", "The search can still miss a lower structure. In 91 settled defects of a random sample, twelve further random starting structures at each charge that they held lowered the least energy at some Fermi level by over 0.1 eV in 11, in r²SCAN's first supercell. The median of those falls was 0.4 eV (17% of the gap), and the largest 1.9 eV. Counting unstable charges too, 27 of 424 states fell by over 0.1 eV. This record's values include no such further random structures.", "To scale any error here, 0.1 eV is 4.4% of this crystal's gap in HSE06. The tests and other runs of ours that the methods' notes cite mostly used earlier builds of the programs."], "on r²SCAN": ["Aligned by the mean electrostatic potential, HSE06's valence-band top lies 0.26 eV below r²SCAN's, and its conduction-band bottom 0.14 eV above r²SCAN's, whose gap is 1.89 eV with the supercell's settings. Unless it is said below, a deep level stays put while those edges move, so its depth changes by that edge's shift.", "With r²SCAN, VASP also relaxed the states that are stable or nearly so in a larger supercell, of 96 atoms whose images lie 13.4 Å apart, and corrected them likewise. That changed their energies by −0.13 eV at +2, −0.03 eV at +1, +0.07 eV at 0, +0.18 eV at 0 with the hole trapped and +0.28 eV at −1. The results include those changes, while the structures are the first cell's. Any other charge takes the change of the nearest one that was repeated without a trapped carrier. Counting from the valence-band top, the first cell alone gave (+1/0) at 0.26 eV; (0/−1) at 0.88 eV. A still larger cell might move (0/−1) and the formation energy by up to as much again, either way.", "At a charge of −1, it has 4 P at 2.89 to 2.94 Å, where Ga had 4 P at 2.36 Å, and lies 0.5 Å off the site, and one P atom has moved 1.0 Å away from the defect's site. At a charge of 0, with one unpaired electron and 63% of the atoms' spin on two P, it has 4 P at 2.85 to 3.02 Å, where Ga had 4 P at 2.36 Å, and lies 0.8 Å off the site, and 2 P atoms have moved 0.8 to 0.9 Å away from the defect's site. At a charge of +1, it has 4 P at 2.78 to 3.05 Å, where Ga had 4 P at 2.36 Å, and lies 0.9 Å off the site, and 2 P atoms have moved 0.8 Å away from the defect's site.", "These energies put the crystal 3 meV per atom above its competing phases of other formulas, which is within the functional's error, so it is taken as level with them, which narrows the chemical potentials' range or fixes them.", "At a charge of 0 the defect can capture an electron from the conduction-band bottom, which frees 1.20 eV. Its luminescence isn't settled, since its relaxation energy depends too much on the supercell. The atoms then move, by 9.6 amu^½ Å in mass-weighted distance. Any error in HSE06's gap passes into these energies.", "With the Fermi level at the valence-band top, the formation energy is 5.53 eV at a charge of +3. By these runs that charge is never stable, and in a larger cell the defect may not keep it.", "The supercell's shape and volume were held, and the strain around this Ba reaches its images, so the formation energies may be too high or too low.", "The chemical potentials rest on energies at 0 K in r²SCAN, by our DFT code, of the elements, the host and any competing phases, each relaxed within its symmetry and searched for lower magnetic states in small cells. Those phases were picked from lists of known and predicted crystals by earlier calculations and learned potentials' estimates, so one may have been missed. Unmeasured cells that seem to be only the host with a little of the guest weren't counted."], "on HSE06": ["Our DFT code then relaxed the perfect cell and six of the defect's structures in HSE06, on the same lattice. The perfect cell's atoms hardly moved. The valence-band top and the gap of 2.29 eV are HSE06's by our DFT code for the crystal's own cell, whose atoms were relaxed likewise, but on a k-mesh and with its symmetry kept. That hardly changed the gap.", "At each structure's end our DFT code searched for a lower electronic state, with the net spin free. The atoms were held in that search, so it can miss a state that is lower only once they have moved. At a charge of +3 the state that counts is that search's, with opposed moments and no net spin, and lies 0.07 eV below the state with no net spin from which the search began, which is part of its gain on relaxing. At a charge of +1 the state that counts is that search's, with opposed moments and no net spin, and lies 0.11 eV below the state with no net spin from which the search began, which is part of its gain on relaxing.", "With r²SCAN, VASP also relaxed the states that are stable or nearly so in a larger supercell, of 96 atoms whose images lie 13.4 Å apart, and corrected them likewise. That changed their energies by −0.13 eV at +2, −0.03 eV at +1, +0.07 eV at 0 and +0.28 eV at −1. HSE06 wasn't run in that cell, and its energies at those charges are given the same changes. A still larger cell might move a level by up to as much again, either way. Any other charge takes the change of the nearest one that was repeated without a trapped carrier. Where its own hole is spread and not trapped, that state takes the change of the one without it.", "As the Fermi level rises through the gap, the defect's charge goes from +1 to 0, then −1. (+1/0) lies 0.33 eV above the valence-band top and 1.96 eV below the conduction-band bottom. (0/−1) lies 0.96 eV above the valence-band top and 1.32 eV below the conduction-band bottom.", "Counting from the valence-band top, the study from r²SCAN's energies, in the same gap, has (+1/0) at 0.35 eV; (0/−1) at 1.09 eV.", "At a charge of −1, it has 4 P at 2.87 to 2.92 Å, where Ga had 4 P at 2.36 Å, and lies 0.5 Å off the site, and one P atom has moved 1.0 Å away from the defect's site. At a charge of 0, with one unpaired electron and 58% of the atoms' spin on two P, it has 4 P at 2.83 to 2.98 Å, where Ga had 4 P at 2.36 Å, and lies 0.8 Å off the site, and 2 P atoms have moved 0.8 to 0.9 Å away from the defect's site. At a charge of +1, it has 4 P at 2.83 to 2.98 Å, where Ga had 4 P at 2.36 Å, and lies 0.8 Å off the site, and 2 P atoms have moved 0.8 to 0.9 Å away from the defect's site.", "The defect's own relaxation in HSE06 gained 0.08 eV at +3, 0.10 eV at +2, 0.13 eV at +1, 0.02 eV at 0 and 0.01 eV at −1.", "At a charge of 0 the defect can capture an electron from the conduction-band bottom, which frees 1.32 eV. Its luminescence isn't settled, since its relaxation energy depends too much on the supercell. The atoms then move, by 9.3 amu^½ Å in mass-weighted distance. Any error in HSE06's gap passes into these energies.", "The search can miss holes that are trapped on separate anions, and the hybrid was given a further start for them only where its notes say so, on one choice of atoms. So a state with several holes may lie lower than any here, by some tenths of an eV or more, which would move or add levels on the valence band's side."], "on DD-RSH-CAM": ["Our DFT code then relaxed the perfect cell and six of the defect's structures in DD-RSH-CAM, on the same lattice. The perfect cell's atoms moved by up to 0.01 Å, which gained 0.01 eV, and the defect's structures were given the same moves beforehand. The valence-band top and the gap of 2.38 eV are DD-RSH-CAM's by our DFT code for the crystal's own cell, whose atoms were relaxed likewise, but on a k-mesh and with its symmetry kept. That widened the gap by 0.01 eV. DD-RSH-CAM's share of exact exchange falls from 100% at short range to 11% at long range, which is the inverse of the crystal's electronic permittivity, and is half way between at 0.4 Å.", "At each structure's end our DFT code searched for a lower electronic state, with the net spin free. The atoms were held in that search, so it can miss a state that is lower only once they have moved. At a charge of +3 the state that counts is that search's, with opposed moments and no net spin, and lies 0.04 eV below the state with no net spin from which the search began, which is part of its gain on relaxing. At a charge of +1 the state that counts is that search's, with opposed moments and no net spin, and lies 0.07 eV below the state with no net spin from which the search began, which is part of its gain on relaxing.", "With r²SCAN, VASP also relaxed the states that are stable or nearly so in a larger supercell, of 96 atoms whose images lie 13.4 Å apart, and corrected them likewise. That changed their energies by −0.13 eV at +2, −0.03 eV at +1, +0.07 eV at 0 and +0.28 eV at −1. DD-RSH-CAM wasn't run in that cell, and its energies at those charges are given the same changes. A still larger cell might move a level by up to as much again, either way. Any other charge takes the change of the nearest one that was repeated without a trapped carrier. Where its own hole is spread and not trapped, that state takes the change of the one without it.", "As the Fermi level rises through the gap, the defect's charge goes from +1 to 0, then −1. (+1/0) lies 0.43 eV above the valence-band top and 1.94 eV below the conduction-band bottom. (0/−1) lies 1.09 eV above the valence-band top and 1.29 eV below the conduction-band bottom.", "Counting from the valence-band top, the study from r²SCAN's energies, in HSE06's gap of 2.3 eV, has (+1/0) at 0.35 eV; (0/−1) at 1.09 eV. That puts (+1/0) 1.94 eV and (0/−1) 1.20 eV below HSE06's conduction-band bottom.", "At a charge of −1, it has 4 P at 2.86 to 2.90 Å, where Ga had 4 P at 2.37 Å, and lies 0.5 Å off the site, and one P atom has moved 1.0 Å away from the defect's site. At a charge of 0, with one unpaired electron and 58% of the atoms' spin on two P, it has 4 P at 2.83 to 2.98 Å, where Ga had 4 P at 2.37 Å, and lies 0.8 Å off the site, and 2 P atoms have moved 0.8 to 0.9 Å away from the defect's site. At a charge of +1, it has 4 P at 2.82 to 2.98 Å, where Ga had 4 P at 2.37 Å, and lies 0.9 Å off the site, and 2 P atoms have moved 0.8 to 0.9 Å away from the defect's site.", "The defect's own relaxation in DD-RSH-CAM gained 0.06 eV at +3, 0.09 eV at +2, 0.11 eV at +1, 0.03 eV at 0 and 0.02 eV at −1.", "At a charge of 0 the defect can capture an electron from the conduction-band bottom, which frees 1.29 eV. Its luminescence isn't settled, since its relaxation energy depends too much on the supercell. The atoms then move, by 9.6 amu^½ Å in mass-weighted distance. Any error in DD-RSH-CAM's gap passes into these energies.", "The search can miss holes that are trapped on separate anions, and the hybrid was given a further start for them only where its notes say so, on one choice of atoms. So a state with several holes may lie lower than any here, by some tenths of an eV or more, which would move or add levels on the valence band's side."]}, "run_times": ["HSE06 single point, with a search for lower states, in our DFT code, 2 runs (48 atoms): 89 to 96 s each on 8 vCPUs (AMD EPYC, Intel Xeon).", "HSE06 relaxation, with a search for lower states, in our DFT code, 8 runs (48 atoms): 35 to 380 s each on 8 vCPUs (AMD EPYC, Intel Xeon).", "HSE06 band edges of the host in our DFT code (8 atoms): 6 s on 16 vCPUs (AMD EPYC).", "HSE06 relaxation of the host's own cell in our DFT code (8 atoms): 9 s on 8 vCPUs (AMD EPYC).", "HSE06 band edges of the host in our DFT code (8 atoms): 7 s on 8 vCPUs (AMD EPYC).", "DD-RSH-CAM single point, with a search for lower states, in our DFT code, 2 runs (48 atoms): 44 to 88 s each on 8 vCPUs (AMD EPYC).", "DD-RSH-CAM relaxation, with a search for lower states, in our DFT code, 8 runs (48 atoms): 55 to 848 s each on 8 vCPUs (AMD EPYC, Intel Xeon).", "DD-RSH-CAM band edges of the host in our DFT code (8 atoms): 7 s on 16 vCPUs (AMD EPYC).", "DD-RSH-CAM relaxation of the host's own cell in our DFT code (8 atoms): 35 s on 8 vCPUs (Intel Xeon).", "DD-RSH-CAM band edges of the host in our DFT code (8 atoms): 15 s on 8 vCPUs (AMD EPYC).", "HSE06 single point of a reference in our DFT code, 2 runs (1 to 4 atoms): 9 to 23 s each on 8 vCPUs (AMD EPYC).", "r²SCAN single point, with a search for lower states, in our DFT code, 4 runs (48 atoms): 26 to 49 s each on 8 vCPUs (AMD EPYC, Intel Xeon).", "r²SCAN single point of a reference in our DFT code, 2 runs (1 to 4 atoms): 6 s each on 8 vCPUs (AMD EPYC, Intel Xeon).", "G₀W₀ of the host in our DFT code (8 atoms): 8 s on 16 vCPUs (AMD EPYC).", "G₀W₀ of a doped supercell in our DFT code, 2 runs (48 atoms): 80 to 104 s each on 16 vCPUs (AMD EPYC, Intel Xeon)."]}